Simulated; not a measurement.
{"defect": "a vacancy of Ga", "place": "3.5 Å into the GaN from interface 1, GaN(1-100) under SiO₂", "stack": "SiO₂ on GaN(1-100)", "series": ["the Ga vacancy in a stack of SiO₂ on GaN(1-100), by its depth at interface 1, GaN(1-100) under SiO₂"], "model": "The clean cell has 269 atoms and is 12.7 × 10.4 Å in the plane. It repeats 13 Å of GaN and 12 Å of amorphous SiO₂, with no vacuum. In the plane the GaN has r²SCAN's lattice constant (a = 3.184 Å). The film is one small, fully bonded network of about 2.2 g/cm³, which stands in for the glass. Each face has seven Ga–O and seven N–Si bonds to the film. The cell is one of 48 networks that were annealed by switching bonds under a model of springs, with four H atoms on chosen sorts of site. The learned potential PET-MAD relaxed the lowest, and r²SCAN chose among eight for a low energy, a clean gap, a small field in the channel and a usual density. The cell was aged until 47 anneals and pushes with PET-MAD proposed nothing that r²SCAN put 0.01 eV lower. r²SCAN then relaxed its atoms and its period. A real interface has many local structures, and this is only one.", "method": "Plane-wave PAW DFT in our DFT code, with waves that fade out about a cutoff of 510 eV and end at 561, the one k-point (¼, ¼, ¼) and 0.01 eV of Gaussian smearing. The meta-GGA r²SCAN and the screened hybrid HSE06 each relaxed all the atoms, at a fixed lattice. The learned potential PET-MAD, which knows no charge, relaxed 86 starts near this site and proposed 32 forms. Rough neutral single points, and then the relaxed states' orbitals, suggested which charges could be stable with the Fermi level between about -0.2 and 3.5 eV on HSE06's scale below. No charge past ±4 was tried, nor past ±2 in a cell that differs from the clean one only by an O atom or an added H. r²SCAN relaxed the likeliest forms, and some that were built by rule, with the charge +4, +3, +2, +1, 0, −1, −2 or −3. In each charge that it held, it also relaxed any new form among the lowest two that another learned potential found from those forms and 32 or more distortions. That search had two rounds, whose starts and forms are counted together, repeats included. The second had more and other distortions, and handed up to twice as many forms to r²SCAN. In the end each charge's Gaussian was moved across the layers from the defect's centre, by its fitted dipole over that charge and by 4 Å at most. The dipole was fitted again there, and that correction is the one used unless it gave a lower energy. The forms were then ranked again. HSE06 relaxed the lowest of them and further starts, with the charge +4, +3, +2, +1, 0, −1, −2 or −3. Each charge's lowest state was then solved again, in every functional, with a free spin and a search for lower electronic states. A charge counts only if it stays at the defect. Its periodic images are removed by this study's own solution of Komsa and Pasquarello's model, with a Gaussian charge and a fitted dipole between layers of calculated permittivity, lined up at the far atoms. As a check, HSE06 relaxed each state again in a cell of twice the area, without that search. A layer's band edges are calculated apart, in the same functional on a k-mesh, and lined up by the potential at its inner atoms. They are the bulk material's, and lack a thin layer's confinement, though a monolayer's are those of the lone sheet. A crystal's have r²SCAN's shift from spin–orbit coupling, which nothing else has, and a glass's lie in the tails of its bands. No energy has vibrations or temperature.", "known_errors": "Against 10 measured levels of dangling bonds at Si and SiC under SiO₂, HSE06 was 0.58 eV off on average (28% of the gap). That failed our check, as it did no better between like cases than predicting no change. On Si its +1/0 levels were on average 0.31 eV too low (28%), and its 0/−1 levels 0.13 eV too high (12%). On SiC those of a C adatom over a second-layer C, which may not be the measured centre, were 2.01 eV too high (62%). On the hollow site, which was tried afterwards, its +1/0 level was 0.43 eV too low (13%), and its 0/−1 level 0.92 eV too high (28%). Against 46 measured levels of main-group defects in bulk crystals, placed in the middle of such stacks' channels, HSE06 gave a value for 43, and was 0.13 eV off on average (7% of the gap). That missed our marks, but beat predicting no change between like cases. Against 24 measured levels of transition metals placed likewise, HSE06 was 0.18 eV off on average (13% of the gap). That passed our check. Against 9 measured levels in insulators, which are less surely assigned, HSE06 gave a value for 7, and was 0.54 eV off on average (8% of the insulator's calculated gap), mostly too low. That missed our marks, but beat predicting no change between like cases. Against 36 measured valence offsets at insulators, HSE06 was 0.73 eV off on average (36% of their size), mostly too low. That missed our marks, but beat predicting no change between like cases. HSE06's isotropic hyperfine couplings were a median of 22% from 9 measured ones. That missed our marks, but beat predicting no change between like cases. A 4×4 k-mesh moved r²SCAN's formation energies of seven defects by up to 0.03 eV (about 1%) in a stack on Si that is 12 Å wide, and a Si vacancy's by 0.18 eV (about 5%) in one of 11 Å. The search for forms had one round unless the method says two, and it can miss a lower one, above all in a glass. After one round, a harder search put some charge over 0.1 eV lower in r²SCAN in 18 of 70 random defects, by 0.55 eV on average (19% of those formation energies) and up to 1.3. After two, a third round did so in 8 of 50 others, by 0.47 eV on average (23% of those formation energies) and up to 1.0. A state with fewer than two unpaired electrons had our DFT code's light search for lower electronic states, and its standard one lowered none of 180 such states. In 139 defects, VASP's r²SCAN levels on the same structures differed by 0.02 eV on average (0.8% of the first layer's HSE06 gap).", "notes": ["In HSE06's charge +3 a neighbouring N has moved into the vacant site and left its own, which makes another defect. So a level between such a charge and another joins two different defects.", "In HSE06 these atoms have left their sites in the clean stack, by up to 3.0 Å: in charge +4, +2 and +1, N130 and O260. The energies and levels of such a charge include that rearrangement.", "In charge +4 the atoms ended in different forms in HSE06 and r²SCAN, so part of their difference is one of structure.", "A cell of twice the area moves HSE06's energy of charge +4 by -0.18 eV, +2 by -0.34 eV and +1 by -0.24 eV, so the values aren't converged to better than that.", "At a level outside the gap of GaN, one of the two charges would in time give its carrier to those bands. It stays at the defect here, since this thin cell's gap is wider or its own atoms hold it."], "conventions": "Edges, levels and orbitals count from each functional's own valence edge of GaN, where that layer comes nearest to the defect. A formation energy has the Fermi level there, and exchanges atoms with α-Ga. A solid element has its r²SCAN structure, a dense k-mesh, and no spin unless it's Cr, Mn, Fe, Co or Ni. A hybrid's energy for a metal is a doubtful zero, as the program often warned there of an unstable state, and its search lowered Co and Ni by 0.1 to 0.3 eV an atom. Atoms keep their numbers in the clean stack. The near atoms' places count from the defect's centre, with z across the layers. Each is at its periodic image nearest that, so a bond may cross the cell's edge. An IAO charge is an atom's charge in our DFT code's intrinsic atomic orbitals. A distortion includes any shift of whole layers against each other, which so small a cell can exaggerate.", "the_site_in_the_clean_stack_in_HSE06": {"atoms": [{"atom": "Ga117", "bonds_angstrom": ["N 1.912", "N 1.951", "N 1.953", "N 1.954"], "bond_angles_degrees": [103.9, 108.7, 109.3, 110.3, 111.4, 113.0], "iao_charge": 0.84}], "distances_between_its_neighbours_angstrom": [3.04, 3.15, 3.17, 3.17, 3.23, 3.26]}, "band_edges_eV": {"HSE06": {"GaN": {"valence": 0.0, "conduction": 3.21}, "amorphous SiO₂": {"valence": -0.89, "conduction": 6.58}}, "HISS": {"GaN": {"valence": 0.0, "conduction": 4.06}, "amorphous SiO₂": {"valence": -1.15, "conduction": 7.39}}, "TASK": {"GaN": {"valence": 0.0, "conduction": 3.11}, "amorphous SiO₂": {"valence": -0.74, "conduction": 7.75}}, "r²SCAN": {"GaN": {"valence": 0.0, "conduction": 2.36}, "amorphous SiO₂": {"valence": -0.61, "conduction": 5.75}}, "G₀W₀ from HSE06, in the bulk crystal, on HSE06's scale, with no like correction to the defect's levels": {"known_error": "G₀W₀'s edges aren't shown to be better than the hybrids'. It has no vertex terms or vibrations, its gap of Si is 1.41 eV, or 26% over the 1.12 measured at room temperature, and a start from r²SCAN made seven crystals' gaps 6 to 15% narrower.", "GaN": {"valence": -0.8, "conduction": 3.11}}}, "U = E(q+1) + E(q−1) − 2E(q), in eV, by q": {"+3": {"r²SCAN": 0.65}, "+2": {"HSE06": 0.06, "r²SCAN": 0.21}, "+1": {"HSE06": 0.5, "HISS": 0.11, "TASK": 0.15, "r²SCAN": 0.01}, "0": {"HSE06": 0.04, "HISS": 0.47, "r²SCAN": 0.61}, "−1": {"HSE06": 0.5, "HISS": 0.56, "TASK": 0.51, "r²SCAN": 0.47}, "−2": {"HISS": 0.76, "r²SCAN": 0.67}}, "charge_states": [{"charge": "+4", "formation_energy_eV": {"HSE06": 4.57, "HISS": 3.8, "r²SCAN": 6.69}, "in_HSE06": {"net_spin_moment_mu_B": 1, "atoms": [{"atom": "N130", "bonds_angstrom": {"N119": 1.096}, "iao_charge": 0.04, "iao_charge_in_the_clean_stack": -0.87}, {"atom": "N119", "bonds_angstrom": {"N130": 1.096}, "iao_charge": 0.13, "iao_charge_in_the_clean_stack": -0.85}, {"atom": "N98", "bonds_angstrom": {"Ga126": 1.93, "Ga97": 1.941, "Ga85": 1.967}, "bond_angles_degrees": [111.9, 115.5, 118.5], "iao_charge": -0.59, "iao_charge_in_the_clean_stack": -0.85}, {"atom": "N103", "bonds_angstrom": {"Ga118": 1.874, "Ga101": 1.883, "Ga86": 1.908}, "bond_angles_degrees": [107.6, 110.7, 111.9], "iao_charge_in_the_clean_stack": -0.85}, {"atom": "Ga99", "bonds_angstrom": {"N87": 1.849, "N100": 1.878, "N128": 1.888}, "bond_angles_degrees": [114.7, 117.8, 121.7], "iao_charge": 0.89, "iao_charge_in_the_clean_stack": 0.85}, {"atom": "Ga105", "bonds_angstrom": {"N88": 1.848, "N107": 1.873, "N120": 1.886}, "bond_angles_degrees": [115.1, 118.0, 122.8], "iao_charge": 0.89, "iao_charge_in_the_clean_stack": 0.85}, {"atom": "Ga131", "bonds_angstrom": {"N132": 1.95, "N155": 1.977, "N148": 2.025, "O200": 2.035}, "bond_angles_degrees": [75.3, 86.9, 117.3, 118.0, 119.3, 130.3], "iao_charge": 0.93}, {"atom": "Ga129", "bonds_angstrom": {"N115": 1.819, "N151": 1.865, "N146": 1.885}, "bond_angles_degrees": [114.1, 116.5, 121.7], "iao_charge": 0.94, "iao_charge_in_the_clean_stack": 0.85}], "distances_across_the_defect_angstrom": {"N130–N119": 1.1, "N119–N103": 2.58, "N119–N98": 3.04, "N130–N103": 3.1, "N130–N98": 3.11, "N98–N103": 3.44}, "new_bonds_angstrom": {"N119–N130": 1.1, "Ga131–O200": 2.04}, "broken_bonds_angstrom": {"Ga99–N119": 3.44, "Ga105–N119": 3.24, "N119–Ga131": 3.22, "Ga129–N130": 4.78, "N130–Ga147": 3.9, "N130–Ga153": 3.6}, "largest_move_of_a_host_atom_angstrom": {"within 5 Å": 2.71, "beyond": 1.22}, "hirshfeld_spins": {"N98": 0.75}, "hyperfine_couplings_MHz": [{"atom": "Ga126", "isotope": "Ga-69", "isotropic": -126.8, "principal_values": [-129.9, -127.8, -122.7]}, {"atom": "N98", "isotope": "N-14", "isotropic": 33.3, "principal_values": [-5.5, -5.4, 110.8]}, {"atom": "Ga97", "isotope": "Ga-69", "isotropic": -101.3, "principal_values": [-107.6, -103.0, -93.4]}, {"atom": "N110", "isotope": "N-14", "isotropic": 5.8, "principal_values": [3.1, 3.1, 11.2]}], "localised_orbitals": [{"eV": 0.71, "spin": "down", "filling": 0.0, "share_on_the_near_atoms": 0.82, "largest_shares": {"N98": 0.66}}, {"eV": 1.38, "spin": "up", "filling": 0.0, "share_on_the_near_atoms": 0.86, "largest_shares": {"N119": 0.36, "N130": 0.33}}, {"eV": 1.41, "spin": "down", "filling": 0.0, "share_on_the_near_atoms": 0.86, "largest_shares": {"N119": 0.36}}], "included_correction_for_periodic_images_eV": 1.77, "near_atoms_angstrom": {"N119": [0.26, 0.75], "N130": [-0.12, 1.59, 0.24], "N103": [1.68, -0.65, -0.94], "N98": [-1.76, -0.73], "Ga126": [-3.16, 0.0, 0.09], "Ga101": [1.64, -2.53, -0.97], "Ga86": [1.61, -0.04, -2.74], "Ga118": [3.2, 0.01, -0.07], "Ga85": [-1.55, -0.03, -2.84], "Ga97": [-1.58, -2.66, -0.96], "N115": [0.02, -3.32, -0.09], "Ga129": [0.02, -2.97, 1.69], "Ga99": [-1.86, 2.68, -1.11], "Ga153": [1.93, 2.87], "Ga105": [1.98, 2.71, -1.12], "N128": [-3.12, 1.95, 0.09], "N87": [-1.56, 1.92, -2.77], "N88": [1.62, 1.94, -2.75], "N120": [3.21, 1.98, 0.11], "Ga147": [-1.92, -0.03, 3.3], "N148": [-1.64, 1.83, 3.18], "Ga131": [0.06, 2.92, 3.06], "N155": [1.8, 2.05, 3.4], "N151": [1.63, -3.23, 2.6], "N146": [-1.51, -3.25, 2.76], "N100": [-1.57, 4.52], "N132": [0.06, 4.5, 1.91], "N107": [1.65, 4.54], "O200": [-1.15, 3.97, 4.32]}}, "change of HSE06's formation energy in a cell of twice the area, eV": -0.18, "higher_forms_without_the_electronic_search": {"r²SCAN": [{"eV_higher": 0.29, "net_spin_moment_mu_B": 1, "new_bonds_angstrom": {"N103–N119": 1.28, "N103–N130": 1.36}, "broken_bonds_angstrom": {"Ga86–N103": 3.9, "Ga99–N119": 2.88, "Ga101–N103": 3.89, "N103–Ga118": 3.28}}]}}, {"charge": "+3", "formation_energy_eV": {"HSE06": 4.43, "HISS": 4.03, "r²SCAN": 6.24}, "in_HSE06": {"net_spin_moment_mu_B": 0, "atoms": [{"atom": "N130", "bonds_angstrom": {"N98": 1.352, "Ga153": 2.072, "Ga129": 2.134, "Ga147": 2.138}, "bond_angles_degrees": [100.0, 101.2, 101.5, 106.9, 121.3, 123.0], "iao_charge": -0.5, "iao_charge_in_the_clean_stack": -0.87}, {"atom": "N119", "bonds_angstrom": {"N98": 1.264, "Ga99": 2.118, "Ga131": 2.143}, "bond_angles_degrees": [109.5, 117.6, 117.8], "iao_charge": -0.38, "iao_charge_in_the_clean_stack": -0.85}, {"atom": "N98", "bonds_angstrom": {"N119": 1.264, "N130": 1.352}, "bond_angles_degrees": [118.6], "iao_charge": 0.1, "iao_charge_in_the_clean_stack": -0.85}, {"atom": "N103", "bonds_angstrom": {"Ga86": 1.862, "Ga118": 1.868, "Ga101": 1.87}, "bond_angles_degrees": [110.3, 111.1, 111.4], "iao_charge": -0.93, "iao_charge_in_the_clean_stack": -0.85}, {"atom": "Ga85", "bonds_angstrom": {"N67": 1.855, "N76": 1.868, "N87": 1.887}, "bond_angles_degrees": [117.6, 118.1, 119.0], "iao_charge": 0.9, "iao_charge_in_the_clean_stack": 0.85}, {"atom": "Ga97", "bonds_angstrom": {"N83": 1.852, "N115": 1.855, "N124": 1.878}, "bond_angles_degrees": [116.9, 117.8, 121.0], "iao_charge": 0.9, "iao_charge_in_the_clean_stack": 0.85}, {"atom": "Ga126", "bonds_angstrom": {"N142": 1.865, "N110": 1.874, "N128": 1.883}, "bond_angles_degrees": [115.5, 117.5, 119.6], "iao_charge_in_the_clean_stack": 0.85}, {"atom": "Ga105", "bonds_angstrom": {"N120": 1.869, "N88": 1.871, "N107": 1.89}, "bond_angles_degrees": [114.6, 115.0, 120.9], "iao_charge_in_the_clean_stack": 0.85}], "distances_across_the_defect_angstrom": {"N119–N98": 1.26, "N130–N98": 1.35, "N130–N119": 2.25, "N98–N103": 2.9, "N130–N103": 3.23, "N119–N103": 3.38}, "new_bonds_angstrom": {"N98–N119": 1.26, "N98–N130": 1.35}, "broken_bonds_angstrom": {"Ga85–N98": 3.9, "Ga97–N98": 3.88, "N98–Ga126": 2.96, "Ga105–N119": 2.89}, "largest_move_of_a_host_atom_angstrom": {"within 5 Å": 2.12, "beyond": 0.22}, "localised_orbitals": [{"eV": -0.68, "spin": "both", "filling": 1.0, "largest_shares": {"N103": 0.55}}, {"eV": 1.82, "spin": "both", "filling": 0.0, "share_on_the_near_atoms": 0.72, "largest_shares": {"N119": 0.13, "Ga126": 0.1, "N130": 0.05}}, {"eV": 2.02, "spin": "both", "filling": 0.0, "share_on_the_near_atoms": 0.66, "largest_shares": {"N98": 0.15, "Ga97": 0.12, "Ga85": 0.11, "N119": 0.08}}], "included_correction_for_periodic_images_eV": 0.78, "near_atoms_angstrom": {"N98": [-0.52, 0.35, 0.61], "N119": [-0.29, 1.59, 0.56], "N130": [-0.09, -0.35, 1.68], "N103": [1.67, -0.68, -1.0], "Ga129": [-0.03, -2.48, 1.66], "Ga99": [-1.59, 2.5, -0.84], "Ga118": [3.15, -0.03, -0.07], "Ga153": [1.65, 0.1, 2.7], "Ga101": [1.63, -2.55, -0.98], "Ga86": [1.63, -0.06, -2.76], "N115": [0.03, -3.29, -0.06], "Ga105": [1.87, 2.63, -1.04], "Ga126": [-3.46, 0.11, 0.29], "Ga147": [-1.71, 0.01, 3.03], "Ga85": [-1.53, 0.09, -3.15], "Ga131": [0.05, 2.6, 2.42], "Ga97": [-1.58, -3.04, -0.94], "N87": [-1.54, 1.91, -2.68], "N88": [1.62, 1.92, -2.75], "N120": [3.19, 1.95, 0.09], "N128": [-3.19, 1.96, 0.1], "N67": [0.05, -0.68, -3.75], "N142": [-3.23, -0.63, 1.99], "N124": [-3.16, -3.23, 0.05], "N83": [-1.57, -3.28, -2.78], "N110": [-4.7, -0.65, -0.89], "N107": [1.6, 4.5], "N76": [-3.15, -0.67, -3.7]}}, "change of HSE06's formation energy in a cell of twice the area, eV": 0.0, "higher_forms_without_the_electronic_search": {"HSE06": [{"eV_higher": 0.24, "net_spin_moment_mu_B": 0, "new_bonds_angstrom": {"N98–N130": 1.12}, "broken_bonds_angstrom": {"Ga85–N98": 2.56, "Ga97–N98": 2.63, "N98–Ga126": 2.41, "Ga129–N130": 3.22, "N130–Ga147": 3.52, "N130–Ga153": 3.62}}, {"eV_higher": 0.29, "net_spin_moment_mu_B": 0, "new_bonds_angstrom": {"N119–N130": 1.11, "Ga131–O200": 2.06}, "broken_bonds_angstrom": {"Ga99–N119": 2.46, "Ga105–N119": 2.47, "N119–Ga131": 3.13, "Ga129–N130": 3.75, "N130–Ga147": 3.42, "N130–Ga153": 3.04}}], "r²SCAN": [{"eV_higher": 0.06, "net_spin_moment_mu_B": 0, "new_bonds_angstrom": {"N98–N130": 1.15}, "broken_bonds_angstrom": {"Ga85–N98": 2.45, "Ga97–N98": 2.49, "Ga129–N130": 3.19, "N130–Ga147": 3.54, "N130–Ga153": 3.64}}, {"eV_higher": 0.09, "net_spin_moment_mu_B": 0, "new_bonds_angstrom": {"N119–N130": 1.14, "Ga131–O200": 2.07}, "broken_bonds_angstrom": {"N119–Ga131": 3.24, "Ga129–N130": 3.79, "N130–Ga147": 3.51, "N130–Ga153": 3.13}}, {"eV_higher": 0.11, "net_spin_moment_mu_B": 2, "new_bonds_angstrom": {"N119–N130": 1.17, "Ga131–O200": 2.05}, "broken_bonds_angstrom": {"N119–Ga131": 3.16, "Ga129–N130": 4.02, "N130–Ga147": 3.23}}, {"net_spin_moment_mu_B": 0, "new_bonds_angstrom": {"N103–N119": 1.28, "N103–N130": 1.38}, "broken_bonds_angstrom": {"Ga86–N103": 3.85, "Ga99–N119": 2.92, "Ga101–N103": 3.84, "N103–Ga118": 3.11}}, {"eV_higher": 0.25, "net_spin_moment_mu_B": 0, "new_bonds_angstrom": {"N98–N130": 1.36, "N103–N130": 1.37}, "broken_bonds_angstrom": {"Ga129–N130": 3.19, "N130–Ga147": 3.94, "N130–Ga153": 3.62}}, {"eV_higher": 0.35, "net_spin_moment_mu_B": 2, "new_bonds_angstrom": {"N103–N130": 1.47, "N119–N130": 1.41, "Ga129–O260": 2.19}, "broken_bonds_angstrom": {"Ga99–N119": 2.39, "Ga129–N130": 3.53, "N130–Ga147": 3.97}}]}}, {"charge": "+2", "formation_energy_eV": {"HSE06": 5.31, "HISS": 5.17, "r²SCAN": 6.44}, "in_HSE06": {"net_spin_moment_mu_B": 1, "atoms": [{"atom": "N130", "bonds_angstrom": {"N119": 1.157, "Ga105": 2.169, "Ga99": 2.268}, "bond_angles_degrees": [105.8, 123.2, 130.4], "iao_charge": -0.09, "iao_charge_in_the_clean_stack": -0.87}, {"atom": "N119", "bonds_angstrom": {"N130": 1.157, "Ga153": 2.219}, "bond_angles_degrees": [141.3], "iao_charge": -0.04, "iao_charge_in_the_clean_stack": -0.85}, {"atom": "N98", "bonds_angstrom": {"Ga126": 1.854, "Ga97": 1.864, "Ga85": 1.888}, "bond_angles_degrees": [108.0, 112.3, 114.1], "iao_charge_in_the_clean_stack": -0.85}, {"atom": "N103", "bonds_angstrom": {"Ga118": 1.853, "Ga101": 1.868, "Ga86": 1.885}, "bond_angles_degrees": [108.1, 111.6, 114.0], "iao_charge_in_the_clean_stack": -0.85}, {"atom": "Ga99", "bonds_angstrom": {"N87": 1.875, "N128": 1.897, "N100": 1.915, "N130": 2.268}, "bond_angles_degrees": [103.1, 103.6, 105.3, 111.4, 112.9, 118.7], "iao_charge_in_the_clean_stack": 0.85}, {"atom": "Ga105", "bonds_angstrom": {"N88": 1.881, "N107": 1.905, "N120": 1.907, "N130": 2.169}, "bond_angles_degrees": [99.0, 104.2, 105.1, 112.2, 113.7, 119.8], "iao_charge": 0.86, "iao_charge_in_the_clean_stack": 0.85}, {"atom": "Ga131", "bonds_angstrom": {"N132": 1.935, "N155": 1.969, "N148": 2.019, "O200": 2.06}, "bond_angles_degrees": [74.9, 86.9, 117.7, 118.1, 119.3, 130.2], "iao_charge": 0.93}, {"atom": "Ga129", "bonds_angstrom": {"N115": 1.813, "N151": 1.872, "N146": 1.895}, "bond_angles_degrees": [112.8, 115.4, 122.2], "iao_charge": 0.94, "iao_charge_in_the_clean_stack": 0.85}], "distances_across_the_defect_angstrom": {"N130–N119": 1.16, "N119–N103": 2.97, "N130–N103": 3.14, "N119–N98": 3.19, "N130–N98": 3.25, "N98–N103": 3.37}, "new_bonds_angstrom": {"Ga99–N130": 2.27, "Ga105–N130": 2.17, "N119–N130": 1.16, "N119–Ga153": 2.22, "Ga131–O200": 2.06}, "broken_bonds_angstrom": {"Ga99–N119": 3.14, "Ga105–N119": 2.96, "N119–Ga131": 2.81, "Ga129–N130": 4.99, "N130–Ga147": 4.11, "N130–Ga153": 3.2}, "largest_move_of_a_host_atom_angstrom": {"within 5 Å": 3.0, "beyond": 1.25}, "hirshfeld_spins": {"N119": 0.41, "N130": 0.26}, "hyperfine_couplings_MHz": [{"atom": "Ga153", "isotope": "Ga-69", "isotropic": 144.7, "principal_values": [126.0, 126.7, 181.4]}, {"atom": "Ga105", "isotope": "Ga-69", "isotropic": 115.3, "principal_values": [90.0, 90.9, 164.9]}, {"atom": "Ga99", "isotope": "Ga-69", "isotropic": 79.7, "principal_values": [61.0, 61.7, 116.4]}, {"atom": "N119", "isotope": "N-14", "isotropic": 21.8, "principal_values": [-3.7, -1.9, 71.0]}], "localised_orbitals": [{"eV": -0.4, "spin": "up", "filling": 1.0, "share_on_the_near_atoms": 0.37, "largest_shares": {"N103": 0.14, "N98": 0.14, "N68": 0.04}}, {"eV": -0.4, "spin": "down", "filling": 1.0, "share_on_the_near_atoms": 0.46, "largest_shares": {"N103": 0.19, "N98": 0.18, "N68": 0.04}}, {"eV": 0.06, "spin": "up", "filling": 1.0, "share_on_the_near_atoms": 0.75, "largest_shares": {"N98": 0.35}}, {"eV": 0.07, "spin": "down", "filling": 1.0, "share_on_the_near_atoms": 0.74, "largest_shares": {"N98": 0.35}}, {"eV": 1.79, "spin": "down", "filling": 0.0, "share_on_the_near_atoms": 0.8, "largest_shares": {"N119": 0.35, "Ga153": 0.07, "Ga105": 0.06}}, {"eV": 2.35, "spin": "up", "filling": 0.0, "share_on_the_near_atoms": 0.86, "largest_shares": {"N130": 0.39, "N119": 0.39}}, {"eV": 2.58, "spin": "down", "filling": 0.0, "share_on_the_near_atoms": 0.84, "largest_shares": {"N119": 0.38, "N130": 0.37}}], "included_correction_for_periodic_images_eV": 0.66, "near_atoms_angstrom": {"N119": [0.25, 1.05, 0.95], "N130": [0.15, 1.82, 0.09], "N98": [-1.63, -0.94], "N103": [1.74, -0.67, -0.95], "Ga153": [1.72, 0.33, 2.46], "Ga126": [-3.08, -0.05, 0.02], "Ga85": [-1.54, -0.08, -2.72], "Ga97": [-1.58, -2.56, -0.97], "Ga86": [1.61, -0.06, -2.73], "Ga101": [1.64, -2.54, -0.97], "Ga99": [-1.7, 2.56, -0.99], "Ga118": [3.25, -0.01, -0.11], "N115": [0.03, -3.33, -0.12], "Ga105": [1.84, 2.62, -1.01], "Ga129": [0.0, -2.92, 1.65], "Ga147": [-1.84, -0.04, 3.17], "N128": [-3.12, 1.93, 0.09], "N87": [-1.54, 1.9, -2.74], "N88": [1.63, 1.92, -2.74], "N120": [3.25, 1.98, 0.11], "N148": [-1.63, 1.84, 3.16], "Ga131": [0.05, 2.94, 3.03], "N155": [1.77, 2.05, 3.36], "N151": [1.61, -3.19, 2.56], "N146": [-1.52, -3.24, 2.74], "N100": [-1.54, 4.47, -0.9], "N107": [1.65, 4.51], "N132": [0.06, 4.53, 1.92], "O200": [-1.18, 3.99, 4.31]}}, "change of HSE06's formation energy in a cell of twice the area, eV": -0.34, "higher_forms_without_the_electronic_search": {"r²SCAN": [{"eV_higher": 0.03, "net_spin_moment_mu_B": 1, "new_bonds_angstrom": {"N103–N130": 1.46, "N119–N130": 1.41, "Ga129–O260": 2.26}, "broken_bonds_angstrom": {"Ga99–N119": 2.37, "Ga129–N130": 3.56, "N130–Ga147": 3.91}}, {"eV_higher": 0.29, "net_spin_moment_mu_B": 1, "new_bonds_angstrom": {"N103–N119": 1.3, "N103–N130": 1.34}, "broken_bonds_angstrom": {"Ga86–N103": 3.67, "Ga101–N103": 3.7, "N103–Ga118": 3.34, "Ga105–N119": 2.4}}, {"eV_higher": 0.36, "net_spin_moment_mu_B": 1, "new_bonds_angstrom": {"N98–N119": 1.29, "N98–N130": 1.36}, "broken_bonds_angstrom": {"Ga85–N98": 3.69, "Ga97–N98": 3.67, "N98–Ga126": 3.3, "Ga99–N119": 2.66}}, {"eV_higher": 0.4, "net_spin_moment_mu_B": 1, "new_bonds_angstrom": {"N98–N130": 1.47, "N103–N130": 1.47}, "broken_bonds_angstrom": {"Ga129–N130": 2.94, "N130–Ga147": 3.84, "N130–Ga153": 3.53}}]}}, {"charge": "+1", "formation_energy_eV": {"HSE06": 6.25, "HISS": 6.47, "r²SCAN": 6.85}, "in_HSE06": {"net_spin_moment_mu_B": 0, "atoms": [{"atom": "N130", "bonds_angstrom": {"N119": 1.223, "Ga153": 2.027}, "bond_angles_degrees": [131.9], "iao_charge_in_the_clean_stack": -0.87}, {"atom": "N119", "bonds_angstrom": {"N130": 1.223, "Ga105": 2.028, "Ga99": 2.072}, "bond_angles_degrees": [108.9, 124.3, 126.5], "iao_charge": -0.2, "iao_charge_in_the_clean_stack": -0.85}, {"atom": "N98", "bonds_angstrom": {"Ga126": 1.854, "Ga97": 1.859, "Ga85": 1.878}, "bond_angles_degrees": [109.1, 112.9, 114.4], "iao_charge_in_the_clean_stack": -0.85}, {"atom": "N103", "bonds_angstrom": {"Ga118": 1.857, "Ga101": 1.867, "Ga86": 1.88}, "bond_angles_degrees": [108.6, 111.7, 114.4], "iao_charge_in_the_clean_stack": -0.85}, {"atom": "Ga131", "bonds_angstrom": {"N132": 1.932, "N155": 1.966, "N148": 1.999, "O200": 2.13}, "bond_angles_degrees": [73.7, 85.4, 117.6, 119.1, 120.2, 128.6], "iao_charge": 0.94}, {"atom": "Ga129", "bonds_angstrom": {"N115": 1.812, "N151": 1.868, "N146": 1.895}, "bond_angles_degrees": [112.8, 115.4, 122.4], "iao_charge": 0.94, "iao_charge_in_the_clean_stack": 0.85}, {"atom": "Ga147", "bonds_angstrom": {"O266": 1.799, "N148": 1.895, "N142": 1.911}, "bond_angles_degrees": [102.6, 111.4, 123.6], "iao_charge": 1.03, "iao_charge_in_the_clean_stack": 0.96}], "distances_across_the_defect_angstrom": {"N130–N119": 1.22, "N130–N103": 3.1, "N119–N103": 3.18, "N130–N98": 3.19, "N119–N98": 3.27, "N98–N103": 3.4}, "new_bonds_angstrom": {"N119–N130": 1.22, "Ga131–O200": 2.13}, "broken_bonds_angstrom": {"N119–Ga131": 3.11, "Ga129–N130": 4.04, "N130–Ga147": 2.93}, "largest_move_of_a_host_atom_angstrom": {"within 5 Å": 1.89, "beyond": 1.3}, "localised_orbitals": [{"eV": -0.14, "spin": "both", "filling": 1.0, "share_on_the_near_atoms": 0.66, "largest_shares": {"N103": 0.31, "N68": 0.05}}, {"eV": 0.15, "spin": "both", "filling": 1.0, "share_on_the_near_atoms": 0.74, "largest_shares": {"N130": 0.3, "N119": 0.22, "Ga153": 0.06}}, {"eV": 0.36, "spin": "both", "filling": 1.0, "share_on_the_near_atoms": 0.77, "largest_shares": {"N98": 0.35, "N103": 0.24}}, {"eV": 2.7, "spin": "both", "filling": 0.0, "share_on_the_near_atoms": 0.83, "largest_shares": {"N130": 0.37, "N119": 0.35}}], "included_correction_for_periodic_images_eV": 0.24, "near_atoms_angstrom": {"N130": [0.13, 1.06, 1.01], "N119": [0.13, 1.84, 0.07], "N98": [-1.64, -0.72, -0.96], "N103": [1.76, -0.96], "Ga153": [1.62, 0.39, 2.2], "Ga126": [-3.07, -0.05, 0.01], "Ga99": [-1.58, 2.48], "Ga85": [-1.54, -0.08, -2.72], "Ga86": [1.61, -0.07, -2.73], "Ga97": [-1.58, -2.58, -0.97], "Ga101": [1.65, -2.55, -0.97], "Ga105": [1.75, 2.54], "Ga118": [3.27, -0.02, -0.11], "N115": [0.03, -3.34, -0.13], "Ga129": [-0.01, -2.93, 1.63], "Ga147": [-1.69, -0.03, 3.03], "N142": [-3.13, -0.61, 1.92], "N148": [-1.63, 1.86, 3.15], "Ga131": [0.05, 2.92, 2.97], "N155": [1.77, 2.05, 3.33], "N151": [1.61, -3.17, 2.54], "N146": [-1.52, -3.24, 2.72], "N132": [0.07, 4.55, 1.93], "O266": [-1.83, -1.12, 4.46], "O200": [-1.2, 4.0, 4.32]}}, "change of HSE06's formation energy in a cell of twice the area, eV": -0.24, "higher_forms_without_the_electronic_search": {"HSE06": [{"eV_higher": 0.04, "net_spin_moment_mu_B": 0, "new_bonds_angstrom": {"N119–N130": 1.22, "N130–Ga131": 2.07}, "broken_bonds_angstrom": {"N119–Ga131": 2.83, "Ga129–N130": 4.3, "N130–Ga147": 3.41}}], "r²SCAN": [{"eV_higher": 0.05, "net_spin_moment_mu_B": 0, "new_bonds_angstrom": {"N119–N130": 1.23, "N130–Ga131": 2.06}, "broken_bonds_angstrom": {"N119–Ga131": 2.84, "Ga129–N130": 4.31, "N130–Ga147": 3.38}}, {"eV_higher": 0.12, "net_spin_moment_mu_B": 0, "new_bonds_angstrom": {"N98–N119": 1.33, "N98–N130": 1.36}, "broken_bonds_angstrom": {"Ga85–N98": 3.51, "Ga97–N98": 3.56, "N98–Ga126": 3.01}}, {"eV_higher": 0.16, "net_spin_moment_mu_B": 0, "new_bonds_angstrom": {"N103–N119": 1.3, "N103–N130": 1.39}, "broken_bonds_angstrom": {"Ga86–N103": 3.5, "Ga99–N119": 2.63, "Ga101–N103": 3.56, "N103–Ga118": 3.02}}, {"eV_higher": 0.2, "net_spin_moment_mu_B": 0, "new_bonds_angstrom": {"N98–N130": 1.24}, "broken_bonds_angstrom": {"Ga85–N98": 3.32, "N130–Ga153": 3.45}}, {"net_spin_moment_mu_B": 0, "new_bonds_angstrom": {"N103–N130": 1.58, "N119–N130": 1.54}, "broken_bonds_angstrom": {"Ga129–N130": 3.4, "N130–Ga147": 3.69}}, {"eV_higher": 0.4, "net_spin_moment_mu_B": 4}, {"eV_higher": 1.28, "net_spin_moment_mu_B": 0, "new_bonds_angstrom": {"N98–N130": 1.57, "N103–N130": 1.58}, "broken_bonds_angstrom": {"N130–Ga147": 3.65, "N130–Ga153": 3.35}}, {"eV_higher": 1.55, "net_spin_moment_mu_B": 0, "new_bonds_angstrom": {"N130–O260": 1.6}}, {"eV_higher": 1.77, "net_spin_moment_mu_B": 0}]}}, {"charge": "0", "formation_energy_eV": {"HSE06": 7.69, "HISS": 7.88, "r²SCAN": 7.28}, "in_HSE06": {"net_spin_moment_mu_B": 3, "atoms": [{"atom": "N130", "bonds_angstrom": {"Ga147": 1.947, "Ga153": 1.948, "Ga129": 1.956}, "bond_angles_degrees": [111.0, 111.8, 115.4], "iao_charge": -0.62, "iao_charge_in_the_clean_stack": -0.87}, {"atom": "N119", "bonds_angstrom": {"Ga105": 1.96, "Ga99": 1.979, "Ga131": 2.003}, "bond_angles_degrees": [107.4, 120.2, 120.3], "iao_charge": -0.6, "iao_charge_in_the_clean_stack": -0.85}, {"atom": "N98", "bonds_angstrom": {"Ga126": 1.894, "Ga97": 1.894, "Ga85": 1.894}, "bond_angles_degrees": [111.0, 111.8, 114.0], "iao_charge": -0.82, "iao_charge_in_the_clean_stack": -0.85}, {"atom": "N103", "bonds_angstrom": {"Ga86": 1.918, "Ga118": 1.925, "Ga101": 1.933}, "bond_angles_degrees": [114.8, 115.3, 116.0], "iao_charge": -0.61, "iao_charge_in_the_clean_stack": -0.85}], "distances_across_the_defect_angstrom": {"N130–N119": 3.26, "N130–N98": 3.33, "N98–N103": 3.45, "N130–N103": 3.49, "N119–N98": 3.54, "N119–N103": 3.63}, "largest_move_of_a_host_atom_angstrom": {"within 5 Å": 0.25, "beyond": 0.07}, "hirshfeld_spins": {"N119": 0.73, "N130": 0.72, "N98": 0.27}, "hyperfine_couplings_MHz": [{"atom": "N130", "isotope": "N-14", "isotropic": 14.0, "principal_values": [1.4, 1.6, 38.9]}, {"atom": "N119", "isotope": "N-14", "isotropic": 12.2, "principal_values": [-0.5, -0.3, 37.4]}, {"atom": "N103", "isotope": "N-14", "isotropic": 12.3, "principal_values": [0.2, 0.3, 36.4]}, {"atom": "N98", "isotope": "N-14", "isotropic": 10.6, "principal_values": [5.7, 5.8, 20.2]}], "localised_orbitals": [{"eV": 0.42, "spin": "down", "filling": 1.0, "share_on_the_near_atoms": 0.77, "largest_shares": {"N98": 0.44, "N103": 0.09, "N130": 0.07}}, {"eV": 1.77, "spin": "down", "filling": 0.0, "share_on_the_near_atoms": 0.82, "largest_shares": {"N98": 0.22, "N119": 0.15, "N130": 0.08}}, {"eV": 2.14, "spin": "down", "filling": 0.0, "share_on_the_near_atoms": 0.82, "largest_shares": {"N103": 0.35, "N130": 0.1}}, {"eV": 2.49, "spin": "down", "filling": 0.0, "share_on_the_near_atoms": 0.83, "largest_shares": {"N119": 0.24}}], "included_correction_for_periodic_images_eV": 0.0, "near_atoms_angstrom": {"N130": [-0.02, -0.63, 1.93], "N98": [-1.66, -0.71, -0.96], "N119": [0.04, 2.15, 0.24], "N103": [1.79, -0.75, -1.06], "Ga129": [0.0, -2.57, 1.68], "Ga99": [-1.56, 2.53, -0.85], "Ga126": [-3.13, -0.05, 0.04], "Ga105": [1.61, 2.55, -0.86], "Ga85": [-1.57, -0.04, -2.73], "Ga153": [1.65, 0.01, 2.7], "Ga97": [-1.59, -2.6, -0.94], "Ga86": [1.57, -0.02, -2.81], "Ga118": [3.23, 0.0, -0.02], "Ga101": [1.59, -2.67, -0.95], "Ga147": [-1.63, -0.06, 2.85], "N115": [0.0, -3.3, -0.07], "Ga131": [0.04, 2.58, 2.2]}}, "change of HSE06's formation energy in a cell of twice the area, eV": 0.0, "higher_forms_without_the_electronic_search": {"HSE06": [{"eV_higher": 0.05, "net_spin_moment_mu_B": 1}], "r²SCAN": [{"eV_higher": 0.12, "net_spin_moment_mu_B": 1}, {"eV_higher": 0.24, "net_spin_moment_mu_B": 1, "new_bonds_angstrom": {"N119–N130": 1.34, "N130–Ga131": 1.94}, "broken_bonds_angstrom": {"N119–Ga131": 2.74, "Ga129–N130": 4.25, "N130–Ga147": 3.07}}, {"eV_higher": 0.82, "net_spin_moment_mu_B": 1, "new_bonds_angstrom": {"Ga85–Ga97": 2.85, "N98–N119": 1.43, "N98–N130": 1.42}, "broken_bonds_angstrom": {"Ga85–N98": 3.4, "Ga97–N98": 3.49, "N98–Ga126": 2.75}}, {"eV_higher": 0.93, "net_spin_moment_mu_B": 1, "new_bonds_angstrom": {"N103–N119": 1.43, "N103–N130": 1.44}, "broken_bonds_angstrom": {"Ga86–N103": 3.37, "Ga101–N103": 3.5, "N103–Ga118": 2.86}}]}}, {"charge": "−1", "formation_energy_eV": {"HSE06": 9.17, "HISS": 9.76, "r²SCAN": 8.31}, "in_HSE06": {"net_spin_moment_mu_B": 2, "atoms": [{"atom": "N130", "bonds_angstrom": {"Ga147": 1.941, "Ga153": 1.942, "Ga129": 1.957}, "bond_angles_degrees": [111.9, 112.0, 117.2], "iao_charge": -0.59, "iao_charge_in_the_clean_stack": -0.87}, {"atom": "N119", "bonds_angstrom": {"Ga105": 1.961, "Ga99": 1.98, "Ga131": 1.993}, "bond_angles_degrees": [107.6, 120.7, 120.8], "iao_charge": -0.58, "iao_charge_in_the_clean_stack": -0.85}, {"atom": "N98", "bonds_angstrom": {"Ga126": 1.86, "Ga85": 1.867, "Ga97": 1.87}, "bond_angles_degrees": [110.7, 112.8, 115.0], "iao_charge": -0.9, "iao_charge_in_the_clean_stack": -0.85}, {"atom": "N103", "bonds_angstrom": {"Ga118": 1.855, "Ga86": 1.858, "Ga101": 1.87}, "bond_angles_degrees": [111.3, 113.1, 113.5], "iao_charge": -0.9, "iao_charge_in_the_clean_stack": -0.85}], "distances_across_the_defect_angstrom": {"N130–N119": 3.28, "N130–N98": 3.37, "N98–N103": 3.4, "N130–N103": 3.42, "N119–N103": 3.54, "N119–N98": 3.57}, "largest_move_of_a_host_atom_angstrom": {"beyond": 0.07}, "hirshfeld_spins": {"N119": 0.76, "N130": 0.76}, "hyperfine_couplings_MHz": [{"atom": "N130", "isotope": "N-14", "isotropic": 21.3, "principal_values": [1.4, 1.9, 60.5]}, {"atom": "N119", "isotope": "N-14", "isotropic": 19.0, "principal_values": [-0.8, -0.4, 58.2]}, {"atom": "O260", "isotope": "O-17", "isotropic": -5.3, "principal_values": [-17.2, 0.6, 0.6]}, {"atom": "N98", "isotope": "N-14", "isotropic": 4.3, "principal_values": [2.5, 2.7, 7.8]}], "localised_orbitals": [{"eV": 0.57, "spin": "down", "filling": 1.0, "share_on_the_near_atoms": 0.73, "largest_shares": {"N103": 0.27, "N130": 0.04}}, {"eV": 0.59, "spin": "up", "filling": 1.0, "share_on_the_near_atoms": 0.72, "largest_shares": {"N103": 0.27}}, {"eV": 1.03, "spin": "up", "filling": 1.0, "share_on_the_near_atoms": 0.75, "largest_shares": {"N103": 0.34, "N98": 0.3}}, {"eV": 1.25, "spin": "down", "filling": 1.0, "share_on_the_near_atoms": 0.78, "largest_shares": {"N103": 0.33, "N98": 0.33}}, {"eV": 2.47, "spin": "down", "filling": 0.0, "share_on_the_near_atoms": 0.82, "largest_shares": {"N119": 0.42, "N130": 0.22}}, {"eV": 3.0, "spin": "down", "filling": 0.0, "share_on_the_near_atoms": 0.83, "largest_shares": {"N130": 0.47, "N119": 0.27}}], "included_correction_for_periodic_images_eV": 0.1, "near_atoms_angstrom": {"N130": [-0.02, -0.64, 1.96], "N98": [-1.7, -0.71, -0.96], "N103": [1.71, -0.71, -0.99], "N119": [0.04, 2.16, 0.25], "Ga129": [0.0, -2.58, 1.66], "Ga99": [-1.56, 2.51, -0.86], "Ga105": [1.62, 2.53, -0.86], "Ga85": [-1.57, -0.06, -2.7], "Ga126": [-3.14, -0.07, 0.02], "Ga86": [1.58, -0.06, -2.72], "Ga153": [1.67, 0.0, 2.69], "Ga101": [1.59, -2.57, -0.95], "Ga97": [-1.59, -2.58, -0.94], "Ga118": [3.17, -0.04, -0.07], "Ga147": [-1.64, -0.06, 2.85], "N115": [0.0, -3.3, -0.08], "Ga131": [0.05, 2.58, 2.2]}}, "change of HSE06's formation energy in a cell of twice the area, eV": -0.03, "higher_forms_without_the_electronic_search": {"r²SCAN": [{"eV_higher": 0.68, "net_spin_moment_mu_B": 0}]}}, {"charge": "−2", "formation_energy_eV": {"HSE06": 11.15, "HISS": 12.2, "r²SCAN": 9.81}, "in_HSE06": {"net_spin_moment_mu_B": 1, "atoms": [{"atom": "N130", "bonds_angstrom": {"Ga147": 1.932, "Ga153": 1.934, "Ga129": 1.956}, "bond_angles_degrees": [113.1, 113.2, 116.6], "iao_charge": -0.58, "iao_charge_in_the_clean_stack": -0.87}, {"atom": "N119", "bonds_angstrom": {"Ga105": 1.882, "Ga131": 1.887, "Ga99": 1.896}, "bond_angles_degrees": [106.8, 117.3, 118.3], "iao_charge": -0.9, "iao_charge_in_the_clean_stack": -0.85}, {"atom": "N98", "bonds_angstrom": {"Ga85": 1.853, "Ga126": 1.853, "Ga97": 1.856}, "bond_angles_degrees": [112.6, 114.5, 115.1], "iao_charge_in_the_clean_stack": -0.85}, {"atom": "N103", "bonds_angstrom": {"Ga86": 1.845, "Ga118": 1.848, "Ga101": 1.856}, "bond_angles_degrees": [113.2, 113.3, 115.4], "iao_charge_in_the_clean_stack": -0.85}], "distances_across_the_defect_angstrom": {"N130–N119": 3.21, "N130–N98": 3.41, "N130–N103": 3.46, "N98–N103": 3.47, "N119–N103": 3.52, "N119–N98": 3.54}, "largest_move_of_a_host_atom_angstrom": {"within 5 Å": 0.19, "beyond": 0.1}, "hirshfeld_spins": {"N130": 0.76}, "hyperfine_couplings_MHz": [{"atom": "N130", "isotope": "N-14", "isotropic": 44.6, "principal_values": [4.8, 5.2, 123.9]}, {"atom": "Ga147", "isotope": "Ga-69", "isotropic": -92.9, "principal_values": [-96.5, -94.2, -87.9]}, {"atom": "Ga129", "isotope": "Ga-69", "isotropic": -85.9, "principal_values": [-91.5, -87.6, -78.5]}, {"atom": "O260", "isotope": "O-17", "isotropic": -9.8, "principal_values": [-30.9, 0.7, 0.8]}], "localised_orbitals": [{"eV": 1.48, "spin": "up", "filling": 1.0, "share_on_the_near_atoms": 0.78, "largest_shares": {"N119": 0.39, "N98": 0.2, "N103": 0.09}}, {"eV": 1.58, "spin": "down", "filling": 1.0, "share_on_the_near_atoms": 0.79, "largest_shares": {"N119": 0.35, "N98": 0.19, "N103": 0.14}}, {"eV": 1.63, "spin": "up", "filling": 1.0, "share_on_the_near_atoms": 0.77, "largest_shares": {"N103": 0.36, "N98": 0.26}}, {"eV": 1.69, "spin": "down", "filling": 1.0, "share_on_the_near_atoms": 0.78, "largest_shares": {"N98": 0.26, "N119": 0.1}}, {"eV": 3.36, "spin": "down", "filling": 0.0, "share_on_the_near_atoms": 0.84, "largest_shares": {"N130": 0.68}}], "included_correction_for_periodic_images_eV": 0.4, "near_atoms_angstrom": {"N130": [-0.02, -0.65, 1.96], "N119": [0.04, 2.06, 0.24], "N98": [-1.73, -0.76, -0.98], "N103": [1.74, -0.75, -1.01], "Ga99": [-1.49, 2.47, -0.8], "Ga105": [1.54, 2.49, -0.8], "Ga129": [0.0, -2.58, 1.65], "Ga85": [-1.56, -0.07, -2.7], "Ga126": [-3.13, -0.07, 0.01], "Ga86": [1.57, -0.06, -2.72], "Ga153": [1.65, 0.01, 2.67], "Ga118": [3.16, -0.04, -0.07], "Ga97": [-1.59, -2.61, -0.94], "Ga101": [1.59, -2.6, -0.96], "Ga147": [-1.64, -0.04, 2.83], "Ga131": [0.02, 2.59, 2.05], "N115": [0.0, -3.32, -0.08]}}, "change of HSE06's formation energy in a cell of twice the area, eV": -0.06}, {"charge": "−3", "formation_energy_eV": {"HSE06": 13.82, "HISS": 15.39, "r²SCAN": 11.98}, "in_HSE06": {"net_spin_moment_mu_B": 0, "atoms": [{"atom": "N130", "bonds_angstrom": {"Ga147": 1.849, "Ga153": 1.855, "Ga129": 1.869}, "bond_angles_degrees": [110.7, 112.4, 115.2], "iao_charge_in_the_clean_stack": -0.87}, {"atom": "N119", "bonds_angstrom": {"Ga105": 1.861, "Ga99": 1.873, "Ga131": 1.887}, "bond_angles_degrees": [109.0, 118.2, 119.3], "iao_charge_in_the_clean_stack": -0.85}, {"atom": "N98", "bonds_angstrom": {"Ga85": 1.835, "Ga126": 1.849, "Ga97": 1.85}, "bond_angles_degrees": [114.6, 115.1, 117.0], "iao_charge_in_the_clean_stack": -0.85}, {"atom": "N103", "bonds_angstrom": {"Ga86": 1.83, "Ga118": 1.846, "Ga101": 1.852}, "bond_angles_degrees": [114.8, 115.5, 115.5], "iao_charge_in_the_clean_stack": -0.85}], "distances_across_the_defect_angstrom": {"N130–N119": 3.26, "N130–N98": 3.44, "N130–N103": 3.5, "N98–N103": 3.53, "N119–N103": 3.59, "N119–N98": 3.62}, "largest_move_of_a_host_atom_angstrom": {"within 5 Å": 0.24, "beyond": 0.13}, "localised_orbitals": [{"eV": 1.27, "spin": "both", "filling": 1.0, "share_on_the_near_atoms": 0.73, "largest_shares": {"N130": 0.15, "N119": 0.13}}, {"eV": 2.0, "spin": "both", "filling": 1.0, "share_on_the_near_atoms": 0.79, "largest_shares": {"N98": 0.2, "N119": 0.18, "N130": 0.08}}, {"eV": 2.1, "spin": "both", "filling": 1.0, "share_on_the_near_atoms": 0.77, "largest_shares": {"N98": 0.27, "N103": 0.26, "N119": 0.12}}, {"eV": 2.26, "spin": "both", "filling": 1.0, "share_on_the_near_atoms": 0.81, "largest_shares": {"N119": 0.24}}], "near_atoms_angstrom": {"N130": [-0.03, -0.65, 1.94], "N119": [0.04, 2.11, 0.21], "N98": [-1.76, -0.77, -1.03], "N103": [1.77, -0.77, -1.05], "Ga129": [0.01, -2.5, 1.67], "Ga99": [-1.49, 2.48, -0.8], "Ga105": [1.55, 2.5, -0.81], "Ga153": [1.56, -0.06, 2.69], "Ga126": [-3.12, -0.08, 0.02], "Ga85": [-1.57, -0.06, -2.71], "Ga118": [3.14, -0.05, -0.06], "Ga86": [1.58, -0.05, -2.73], "Ga97": [-1.58, -2.61], "Ga101": [1.58, -2.61, -0.94], "Ga147": [-1.56, -0.09, 2.82], "Ga131": [0.02, 2.55, 2.04], "N115": [0.0, -3.32, -0.06]}}, "change of HSE06's formation energy in a cell of twice the area, eV": -0.07}], "to_add_to_HSE06's_formation_energies_eV": {"with Ga from GaN that is in equilibrium with the element N": -1.12}, "agreement_of_the_functionals": {"formation_energies_of_one_sign": "8 of 8"}, "run_times": ["r²SCAN relaxation in our DFT code (269 atoms): 61 s on 16 vCPUs (AMD EPYC).", "search of the defect's forms with the learned potential PET-MAD, 2 runs (268 atoms): 317 to 407 s each on 16 vCPUs (Intel Xeon).", "r²SCAN single point with a search for lower states in our DFT code (269 atoms): 144 s on 16 vCPUs (AMD EPYC).", "r²SCAN rough single points on the proposed forms in our DFT code, 5 runs (268 atoms): 195 to 246 s each on 16 vCPUs (AMD EPYC 9755, Intel Xeon 6975P-C).", "r²SCAN relaxation in our DFT code, 57 runs (268 to 269 atoms): 12 to 43 s each on one H100.", "relaxations with a learned potential, and not DFT, 15 runs (268 atoms): 8 to 22 s each on one shared H100.", "r²SCAN single point with a search for lower states in our DFT code, 12 runs (268 atoms): 13 to 34 s each on one H100.", "HSE06 relaxation in our DFT code (269 atoms): 459 s on 16 vCPUs (AMD EPYC).", "HSE06 single point with a search for lower states in our DFT code (269 atoms): 43 s on one H200.", "HSE06 relaxation in our DFT code, 22 runs (268 to 537 atoms): 16 to 165 s each on one H100.", "HSE06 single point with a search for lower states in our DFT code, 22 runs (268 atoms): 43 to 157 s each on one H100.", "HISS single point with a search for lower states in our DFT code, 8 runs (268 atoms): 58 to 130 s each on one H100.", "HISS single point with a search for lower states in our DFT code (269 atoms): 66 s on one H200.", "TASK single point with a search for lower states in our DFT code, 8 runs (268 atoms): 13 to 37 s each on one H100.", "TASK single point with a search for lower states in our DFT code (269 atoms): 142 s on 16 vCPUs (AMD EPYC).", "HSE06 relaxation in our DFT code (538 atoms): 42 s on one H200."]}